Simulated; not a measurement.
{"formula": "ZrC", "space_group": "Fm-3m", "property": "the elastic constants, and the bulk, shear and Young's moduli, in a hybrid", "method": {"name": "small strains in a hybrid, starting from the crystal as relaxed in r²SCAN0", "program": "dft", "run_in": "r²SCAN0", "as_run": ["The DFT code strained the relaxed crystal in r²SCAN0. Its stresses are corrected for a coarse k-mesh by runs of r²SCAN. r²SCAN has next to no gap there, so that correction is rough. With unscreened exchange a metal's shear constants may be further off."], "in_general": "The crystal is strained slightly along each independent direction, in the hybrid that relaxed it and its own magnetic order. Each cell's atoms are relaxed on a coarse k-mesh, and r²SCAN's change of stress on a fine one corrects for that, except in a magnetic or correlated insulator, or where a strain nearly closes r²SCAN's gap. The moduli are Hill's means at 0 K. The DFT code relaxes the crystal and each strained cell's atoms, and gives the stresses. Our own scripts combine them and fit the constants."}, "caution": "Some of these results are doubtful; see the notes after them.", "structure": {"cell": {"a": 4.698}, "sites": [["Zr", "4a", 0, 0, 0], ["C", "4b", 0.5, 0.5, 0.5]], "relaxed_in": "r²SCAN0", "starting_structure": "a measured one from the Crystallography Open Database"}, "values": {"bulk_modulus_in_GPa": 242, "shear_modulus_in_GPa": 189, "Young's_modulus_in_GPa": 449}, "notes_on_the_results": {"notes": ["The DFT code strained the relaxed crystal in r²SCAN0. Its stresses are corrected for a coarse k-mesh by runs of r²SCAN. r²SCAN has next to no gap there, so that correction is rough. With unscreened exchange a metal's shear constants may be further off.", "Elastic constants in GPa (atoms relaxed under strains of about 2%): C₁₁ = 501, C₁₂ = 112, C₄₄ = 185.", "A polycrystal, by Hill's mean: bulk modulus 242 GPa, shear modulus 189 GPa, Young's modulus 449 GPa, Poisson's ratio 0.19.", "With 2,744 k-points on the coarse mesh in place of 1,728, the bulk and shear moduli are 242 and 189 GPa, and single strains' stiffnesses move by up to 1%.", "Held at the hybrid's lattice and not its own, and with its atoms relaxed, r²SCAN gives a bulk modulus of 239 GPa and a shear modulus of 175 GPa."], "on_the_method": {"caveats": ["With 2,744 k-points on the coarse mesh in place of 1,728, the bulk and shear moduli are 242 and 189 GPa, and single strains' stiffnesses move by up to 1%."]}}, "run_times": {"this_calculation": ["r²SCAN relaxation in a fixed cell for the elastic constants (2 atoms, 25×25×25 k-mesh, 1 step): 5 s on 4 vCPUs (Intel Xeon).", "r²SCAN relaxation in a fixed cell for the elastic constants, 2 runs (2 atoms, 25×25×25 k-mesh, 1 step): 6 to 7 s each on 16 vCPUs (AMD EPYC).", "r²SCAN0 relaxation in a fixed cell for the elastic constants, 2 runs (2 atoms, 12×12×12 k-mesh, 1 step): 1.9 to 2.9 min each on 16 vCPUs (Intel Xeon).", "r²SCAN single point for the elastic constants, 6 runs (2 atoms): from 2 s (12×12×12 k-mesh) to 16 s (25×25×25 k-mesh) on 4 vCPUs, summing to 46 s.", "r²SCAN0 single point for the elastic constants, 2 runs (2 atoms, 14×14×14 k-mesh): 2.0 to 2.2 min each on 16 vCPUs (Intel Xeon).", "Together these used 2.5 vCPU-hours."]}}